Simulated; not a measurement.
{"formula": "Ag2AuZn4", "space_group": "Cmmm", "property": "orbital make-up of the electronic states", "method": {"name": "r²SCAN, with Löwdin's projections of the states", "program": "our DFT code", "known_error": "In our tests on 61 crystals, our DFT code and VASP agreed within 0.05 eV on a centre and 1 point on a share nine times in ten, but another choice of orbitals often changes a share by 10 to 60% of itself, and typically moves a centre by 0.1 eV, or by 0.3 for an early metal's d and 0.7 for a metal's p."}, "notes": ["Our DFT code projects the states on free atoms' orbitals, made orthogonal by Löwdin's method, and our own script averages over energy, so counts and shares are approximate.", "A shell's centre is the mean energy of the middle 80% of its filled states, over all its element's atoms, and its marks are the means around their 10% and 90% points. Its count includes its share of the bonds, so a formally empty shell has one too.", "In our tests against measurement (in arXiv:1505.05245 and arXiv:2007.11150), r²SCAN put the d states of Zn and Cd 1.6 to 3.2 eV too high.", "Energies are from the Fermi level, and states are counted down to −12 eV, or −17 for Zn 3d. A shell may have gaps between its marks, so its centre is a mean and needn't be a level. Weight in a distant band can pull a mark far out, and the centre too.", "Densities of states are of both spins, and are converged to about 5%, except beside narrow peaks and in dips. Those at the Fermi level are averaged over about 0.1 eV, so beside a steep edge they take in its tail.", "These states are calculated without spin–orbit coupling, which would split Au 5d."], "caution": "Some of these results are doubtful; see the notes after them.", "structure": {"cell": {"a": 6.203, "b": 8.634, "c": 4.34}, "sites": [["Ag", "4i", 0, 0.2681, 0], ["Au", "2c", 0.5, 0, 0.5], ["Zn", "4f", 0.25, 0.25, 0.5], ["Zn", "4g", 0.2091, 0, 0]], "relaxed_in": "r²SCAN", "starting_structure": "a calculated one from the Alexandria database"}, "values": {"filled_shells": {"Ag 4d": {"electrons_per_atom": 9.9, "centre_eV": -5.54, "lower_mark_eV": -7.2, "upper_mark_eV": -4.3}, "Au 5d": {"electrons_per_atom": 9.8, "centre_eV": -5.11, "lower_mark_eV": -7.1, "upper_mark_eV": -3.9}, "Zn 3d": {"electrons_per_atom": 10.0, "centre_eV": -7.67, "lower_mark_eV": -8.1, "upper_mark_eV": -6.8}}, "states_at_the_fermi_level_per_eV_per_atom": 0.25, "mean_states_per_eV_per_atom_in_ranges_from_the_fermi_level": {"−1.5 to 0 eV": 0.29, "−0.3 to 0 eV": 0.27, "0 to 0.3 eV": 0.25, "0 to 1.5 eV": 0.23}, "shares_at_the_fermi_level_percent": {"Ag 4d": 4, "Au 5d": 3, "Zn 3d": 1, "the rest": 92}, "states_at_the_fermi_level_per_eV_per_atom_of_its_element": {"Ag 4d": 0.039, "Au 5d": 0.046, "Zn 3d": 0.004}}, "ground_state": {"method": "r²SCAN", "program": "our DFT code", "energy_above_hull_meV_per_atom": 60, "magnetic_order": "none"}, "notes_on_the_results": {"notes": ["Within 1.5 eV of the Fermi level the density of states, per eV and atom and averaged over about 0.1 eV, is highest (0.34) at −0.35 eV. Within 1.5 eV of the Fermi level it is lowest (0.20) at the upper end of that range.", "The rest of the states lies in shells that aren't named, such as most elements' outer s, or in no orbital, as between the atoms. At the Fermi level it is so large that the named shells are a poor description. Most metals' empty p shells aren't projected on, so their neighbours' counts and shares take in part of that weight."]}, "run_times": {"this_property": ["Our DFT code, r²SCAN single point with density of states (7 atoms, 392 k-points, 2,535-point k-mesh for the density of states): 20 s on 16 vCPUs (AMD EPYC)."]}}